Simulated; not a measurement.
{"formula": "TiV3W2", "space_group": "P-3m1", "property": "Bader charges", "method": {"name": "r²SCAN, with Bader's analysis of the density", "program": "our DFT code", "known_error": "In our tests on over 100 crystals, our DFT code's and VASP's mean charges of an element differed by 0.01 e in the median, and by about 0.3 e at most, in perchlorates, where our DFT code's match a calculation with all the electrons."}, "notes": ["Sites are numbered by element in the order of the structure's list, and are given only where an element's atoms differ by 0.05 e or more.", "A Bader charge is not an oxidation state: in a salt it's usually smaller, and in an alloy it also counts how the atoms share the space.", "Our own script averages the atoms' charges, and gives any maximum of the density on a bond between two like atoms of a non-metal or metalloid to those atoms.", "Electrons between the atoms, as in an electride, count as an atom's unless the density has a maximum there.", "The values leave out spin–orbit coupling."], "structure": {"cell": {"a": 5.074, "c": 8.033}, "sites": [["Ti", "2d", "1/3", "2/3", 0.0646], ["V", "6i", 0.1722, 0.8278, 0.7468], ["W", "1a", 0, 0, 0], ["W", "1b", 0, 0, 0.5], ["W", "2d", "1/3", "2/3", 0.441]], "relaxed_in": "r²SCAN", "starting_structure": "a calculated one from the Alexandria database"}, "values": {"mean_charges_e": {"Ti": 1.29, "V": 0.23, "W": -1.0}, "charges_of_unlike_sites_e": {"W1": -2.07, "W2": -1.07, "W3": -0.42}, "mean_basin_volumes_Å3": {"Ti": 11.0, "V": 12.4, "W": 20.7}}, "ground_state": {"method": "r²SCAN", "program": "our DFT code", "energy_above_hull_meV_per_atom": 68, "magnetic_order": "none"}, "run_times": {"this_property": ["Our DFT code, r²SCAN single point with Bader charges (12 atoms, 600 k-points): 2.9 min on 4 vCPUs (Intel Xeon)."]}}